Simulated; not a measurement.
{"formula": "InAsS3", "space_group": "Cmc2_1", "property": "shifts of the vibrations at Γ with pressure", "method": {"name": "harmonic modes at Γ, from force constants by displacements in r²SCAN+rVV10, in cells with 2% less and more volume, with the shape and atoms relaxed", "program": "The DFT code, with our own scripts for the modes and their slopes", "known_error": "In our tests on 14 insulators without moments, half of 62 measured slopes, all under 10 cm⁻¹ per GPa, were met within 0.4, and nine in ten within 1.1."}, "notes": ["A Grüneisen parameter is −d ln ν/d ln V, and a slope is that times the frequency over the bulk modulus, both at zero pressure and 0 K.", "Under 50 cm⁻¹ neither a Grüneisen parameter nor a slope counts as a value, since a small error in the forces can change them much.", "In our tests, two codes' Grüneisen parameters differed by up to 0.15 for lines above 170 cm⁻¹, and mostly by up to 0.4 for those from 90 to 150, and none under 90 was compared. For a line near 90 cm⁻¹ that pressure softens fast, they were −5.9 and −4.4.", "Polar modes are taken at their transverse frequencies.", "Wavevectors q are in the reciprocal axes of the conventional cell. After ≡ comes the shortest equivalent one.", "The remaining notes are on the crystal's structure and ground state.", "The gap in r²SCAN+rVV10 is typically 20 to 30% too narrow, by our tests."], "caution": "Some of these results are doubtful; see the notes after them.", "structure": {"cell": {"a": 3.692, "b": 18.704, "c": 6.313}, "sites": [["In", "4a", 0, 0.164, 0], ["As", "4a", 0, 0.3546, 0.001], ["S", "4a", 0, 0.0803, 0.3419], ["S", "4a", 0, 0.2505, 0.6501], ["S", "4a", 0, 0.4137, 0.3225]], "relaxed_in": "r²SCAN+rVV10", "starting_structure": "a calculated one from the Alexandria database"}, "values": {"highest_mode_slope_cm-1_per_GPa": 3.6, "highest_mode_gruneisen_parameter": 0.34, "least_gruneisen_parameter_of_modes_from_50_cm-1": 0.19, "modes": [{"frequency_cm-1": 16, "symmetry": "A2", "allowed_in": "Raman", "gruneisen_parameter": null, "slope_cm-1_per_GPa": null, "kinetic_energy_and_motion": "As 62%, In 25%"}, {"frequency_cm-1": 56, "symmetry": "B2", "allowed_in": "Raman and infrared", "gruneisen_parameter": 0.7, "slope_cm-1_per_GPa": 1.2, "kinetic_energy_and_motion": "In 55%, As 25%, S 19%"}, {"frequency_cm-1": 73, "symmetry": "B1", "allowed_in": "Raman and infrared", "gruneisen_parameter": 2.8, "slope_cm-1_per_GPa": 6.3, "kinetic_energy_and_motion": "As 69%, In 16%, S 15%"}, {"frequency_cm-1": 76, "symmetry": "A1", "allowed_in": "Raman and infrared", "gruneisen_parameter": 0.5, "slope_cm-1_per_GPa": 1.2, "kinetic_energy_and_motion": "In 46%, As 42%"}, {"frequency_cm-1": 87, "symmetry": "A2", "allowed_in": "Raman", "gruneisen_parameter": 0.3, "slope_cm-1_per_GPa": 0.7, "kinetic_energy_and_motion": "In 57%, As 34%"}, {"frequency_cm-1": 98, "symmetry": "B2", "allowed_in": "Raman and infrared", "gruneisen_parameter": 0.5, "slope_cm-1_per_GPa": 1.5, "kinetic_energy_and_motion": "As 48%, In 38%"}, {"frequency_cm-1": 122, "symmetry": "A1", "allowed_in": "Raman and infrared", "gruneisen_parameter": 0.6, "slope_cm-1_per_GPa": 2.2, "kinetic_energy_and_motion": "In 43%, S 36%, As 21%"}, {"frequency_cm-1": 126, "symmetry": "A1", "allowed_in": "Raman and infrared", "gruneisen_parameter": 1.6, "slope_cm-1_per_GPa": 6.1, "kinetic_energy_and_motion": "In 42%, S 32%, As 26%"}, {"frequency_cm-1": 139, "symmetry": "B1", "allowed_in": "Raman and infrared", "gruneisen_parameter": 1.3, "slope_cm-1_per_GPa": 5.7, "kinetic_energy_and_motion": "S 72%, In 28%"}, {"frequency_cm-1": 147, "symmetry": "A2", "allowed_in": "Raman", "gruneisen_parameter": 1.5, "slope_cm-1_per_GPa": 6.8, "kinetic_energy_and_motion": "S 97%; stretches As–S"}, {"frequency_cm-1": 150, "symmetry": "B2", "allowed_in": "Raman and infrared", "gruneisen_parameter": 0.9, "slope_cm-1_per_GPa": 4.2, "kinetic_energy_and_motion": "In 36%, As 32%, S 32%"}, {"frequency_cm-1": 176, "symmetry": "A1", "allowed_in": "Raman and infrared", "gruneisen_parameter": 0.66, "slope_cm-1_per_GPa": 3.6, "kinetic_energy_and_motion": "S 85%"}, {"frequency_cm-1": 188, "symmetry": "B2", "allowed_in": "Raman and infrared", "gruneisen_parameter": 0.82, "slope_cm-1_per_GPa": 4.7, "kinetic_energy_and_motion": "S 87%"}, {"frequency_cm-1": 191, "symmetry": "A1", "allowed_in": "Raman and infrared", "gruneisen_parameter": 0.74, "slope_cm-1_per_GPa": 4.3, "kinetic_energy_and_motion": "S 85%"}, {"frequency_cm-1": 210, "symmetry": "A2", "allowed_in": "Raman", "gruneisen_parameter": 0.89, "slope_cm-1_per_GPa": 5.8, "kinetic_energy_and_motion": "S 94%"}, {"frequency_cm-1": 212, "symmetry": "B1", "allowed_in": "Raman and infrared", "gruneisen_parameter": 0.7, "slope_cm-1_per_GPa": 4.6, "kinetic_energy_and_motion": "S 92%"}, {"frequency_cm-1": 214, "symmetry": "B2", "allowed_in": "Raman and infrared", "gruneisen_parameter": 0.56, "slope_cm-1_per_GPa": 3.7, "kinetic_energy_and_motion": "S 91%"}, {"frequency_cm-1": 225, "symmetry": "A1", "allowed_in": "Raman and infrared", "gruneisen_parameter": 0.76, "slope_cm-1_per_GPa": 5.2, "kinetic_energy_and_motion": "S 85%"}, {"frequency_cm-1": 238, "symmetry": "B1", "allowed_in": "Raman and infrared", "gruneisen_parameter": 0.73, "slope_cm-1_per_GPa": 5.3, "kinetic_energy_and_motion": "S 87%"}, {"frequency_cm-1": 250, "symmetry": "A2", "allowed_in": "Raman", "gruneisen_parameter": 0.51, "slope_cm-1_per_GPa": 3.9, "kinetic_energy_and_motion": "S 87%"}, {"frequency_cm-1": 272, "symmetry": "B2", "allowed_in": "Raman and infrared", "gruneisen_parameter": 0.55, "slope_cm-1_per_GPa": 4.6, "kinetic_energy_and_motion": "S 87%"}, {"frequency_cm-1": 275, "symmetry": "A1", "allowed_in": "Raman and infrared", "gruneisen_parameter": 0.53, "slope_cm-1_per_GPa": 4.5, "kinetic_energy_and_motion": "S 94%"}, {"frequency_cm-1": 292, "symmetry": "A1", "allowed_in": "Raman and infrared", "gruneisen_parameter": 0.31, "slope_cm-1_per_GPa": 2.7, "kinetic_energy_and_motion": "S 67%, As 31%; stretches As–S"}, {"frequency_cm-1": 301, "symmetry": "B2", "allowed_in": "Raman and infrared", "gruneisen_parameter": 0.57, "slope_cm-1_per_GPa": 5.2, "kinetic_energy_and_motion": "S 77%, As 20%; stretches As–S"}, {"frequency_cm-1": 308, "symmetry": "B2", "allowed_in": "Raman and infrared", "gruneisen_parameter": 0.37, "slope_cm-1_per_GPa": 3.5, "kinetic_energy_and_motion": "S 85%"}, {"frequency_cm-1": 334, "symmetry": "B2", "allowed_in": "Raman and infrared", "gruneisen_parameter": 0.19, "slope_cm-1_per_GPa": 2.0, "kinetic_energy_and_motion": "S 74%, As 23%; stretches As–S"}, {"frequency_cm-1": 344, "symmetry": "A1", "allowed_in": "Raman and infrared", "gruneisen_parameter": 0.34, "slope_cm-1_per_GPa": 3.6, "kinetic_energy_and_motion": "S 69%, As 25%; stretches As–S"}], "bulk_modulus_GPa": 32, "percent_change_of_axes_for_1_percent_of_volume": {"a": 0.09, "b": 0.7, "c": 0.21}}, "ground_state": {"method": "r²SCAN+rVV10", "program": "dft", "energy_above_hull_meV_per_atom": 40, "magnetic_order": "none"}, "notes_on_the_results": {"notes": ["The lowest frequency is too near zero to tell whether the crystal would distort, since for such a vibration a real one under 20 cm⁻¹ can't be told from an imaginary one.", "Its harmonic spectrum, by frozen waves, has a mode of 14i cm⁻¹ at the zone-boundary point q = (1, 0, 0) ≡ (0, 1, 0), so the crystal may distort at 0 K, and all of this is for the undistorted structure."]}, "run_times": {"this_property": ["r²SCAN+rVV10 relaxation in a fixed cell, 8 runs (10 atoms, 200 k-points): from 7 s (1 step) to 25 s (7 steps) on 16 vCPUs (AMD EPYC), summing to 2.0 min.", "r²SCAN+rVV10 finite-difference Γ-point phonons with their ground state, 3 runs (10 atoms, 60 k-points): 42 to 48 s each on 16 vCPUs (AMD EPYC), summing to 2.3 min.", "Together these used 68 vCPU-minutes."]}}